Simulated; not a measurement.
{"material": "amorphous Hf₅₁Nb₃₁Y₁₈ oxide", "nominal_atomic_percent": {"Hf": 16.64, "Nb": 10.11, "O": 67.37, "Y": 5.87}, "how_its_cells_were_made": "The learned potential PET-MAD-S 1.6 cooled 6 melts of about 100 atoms (starting temperature 4200 to 4500 K) at 92 to 99 K/ps, with its pressure corrected to DFT's, to 45% of their starting temperature, and then to 300 K in a few ps. VASP, in r²SCAN+rVV10 without spin, then relaxed each glass's atoms and volume at 0 K. Springs kept the hot anions from pairing. So fast a quench leaves more disorder than a real glass has, and the composition may really crystallise or unmix.", "cell": "Number 1 of 6. One cell's values scatter about the glass's.", "atoms_in_the_cell": {"Hf": 17, "Nb": 10, "O": 68, "Y": 6}, "structure": {"method": "A learned potential's quench, last relaxed in r²SCAN+rVV10 by our DFT code.", "cubic_cell_side_angstrom": 10.932, "positions_angstrom": {"Hf": [[6.82, 6.55, 1.1], [1.0, 2.52, 2.43], [2.31, 2.71, 7.91], [8.76, 4.83, 2.86], [10.93, 10.28, 4.14], [3.46, 4.6, 2.98], [9.61, 10.51, 1.02], [1.62, 4.94, 10.43], [7.12, 3.47, 10.61], [3.59, 7.21, 0.84], [7.51, 9.97, 3.78], [0.23, 3.94, 5.25], [0.63, 5.95, 7.62], [2.06, 7.5, 5.07], [3.57, 1.97, 0.19], [9.74, 7.83, 9.54], [5.81, 9.75, 0.92]], "Nb": [[10.7, 10.72, 7.86], [7.54, 10.88, 9.19], [4.48, 10.74, 8.32], [4.79, 4.64, 8.88], [10.62, 2.26, 10.64], [3.42, 8.04, 8.34], [8.45, 2.15, 4.55], [10.9, 7.91, 2.11], [3.96, 10.12, 5.26], [8.7, 6.85, 5.92]], "O": [[0.15, 9.2, 8.82], [4.82, 3.56, 4.07], [0.95, 5.86, 5.6], [7.88, 10.0, 0.09], [7.25, 6.35, 6.86], [7.58, 1.53, 10.17], [6.78, 1.05, 4.62], [3.57, 1.29, 9.14], [3.96, 8.1, 5.55], [1.13, 2.98, 9.59], [8.1, 7.0, 10.39], [1.73, 3.0, 6.12], [7.94, 4.76, 1.0], [5.19, 8.81, 7.95], [10.06, 1.58, 1.46], [2.11, 4.8, 8.31], [1.09, 1.02, 7.9], [3.31, 9.35, 9.64], [3.55, 3.84, 10.11], [8.97, 0.73, 7.9], [9.26, 3.3, 9.89], [10.8, 10.05, 6.13], [5.93, 5.31, 10.34], [0.28, 8.1, 4.04], [4.94, 6.09, 1.96], [7.63, 3.05, 3.07], [4.16, 8.83, 2.01], [6.27, 0.52, 7.82], [7.48, 3.15, 5.91], [0.48, 10.03, 2.07], [3.1, 9.8, 7.23], [1.94, 7.52, 7.2], [6.84, 0.08, 2.19], [8.22, 9.06, 8.62], [3.2, 2.79, 2.04], [4.24, 3.43, 7.47], [5.56, 2.74, 0.65], [0.42, 3.8, 0.85], [9.84, 7.18, 7.41], [1.63, 4.05, 3.64], [6.75, 8.38, 2.25], [4.02, 0.44, 3.83], [6.56, 3.68, 8.63], [1.72, 7.8, 1.56], [10.36, 4.42, 7.22], [9.89, 2.33, 5.83], [4.68, 6.33, 8.1], [5.7, 10.41, 9.9], [2.88, 6.77, 9.91], [10.09, 6.25, 2.11], [9.29, 5.39, 4.84], [9.13, 0.34, 4.2], [10.21, 8.61, 0.39], [10.12, 3.27, 3.53], [9.27, 9.33, 2.74], [0.15, 6.21, 9.66], [8.14, 8.35, 5.03], [4.39, 0.38, 1.09], [5.5, 7.82, 10.88], [7.25, 6.07, 3.16], [4.25, 0.71, 6.46], [1.72, 1.3, 0.77], [2.23, 9.58, 4.44], [3.21, 6.4, 3.89], [1.07, 0.98, 3.67], [2.63, 5.38, 1.18], [10.26, 0.43, 10.13], [5.7, 9.5, 4.6]], "Y": [[5.44, 2.49, 5.9], [2.63, 10.49, 2.25], [5.37, 7.39, 3.84], [5.55, 1.83, 2.71], [8.76, 3.01, 7.66], [6.61, 7.4, 8.81]]}}, "density": {"method": "The volume that VASP's r²SCAN+rVV10 gave after the learned potential's quench.", "known_error": "It was 4% from the measured density (root mean square) in 45 oxide glasses and dense films.", "g_per_cm3": 7.1}, "thermal_conductivity": {"method": "Calculated by the harmonic theory of Allen and Feldman, in r²SCAN+rVV10 without spin, by our plane-wave PAW DFT code. That relaxed the cell's atoms again at its volume, to 0.003 eV/Å, and found its force constants by perturbation theory, at 500 eV and Γ. They were interpolated to 4×4×4 wavevectors, with the long-ranged forces of the Born charges. A mode's diffusivity sums its couplings to the others by the heat flux, and we gave that sum's delta function a Gaussian's standard deviation of 1.1 meV, which is four spacings of the lower half of the modes. The modes have Bose–Einstein statistics, and the structure is frozen at every temperature. Anharmonicity, the long free paths of sound waves, any electrons' heat and a film's interfaces are left out.", "known_error": "It usually reads low, and it failed its check on films. For about 55 bulk oxide glasses at room temperature, it gave a median 0.8 of the measured value, and 0.65 to 1.1 for eight in ten. About a quarter of those were measured as diffusivities, which we multiplied by our own heat capacities. For 19 oxide and nitride films the median was 0.8 too, but that range was 0.5 to 1.6, and it predicted the changes between one laboratory's films no better than assuming none. In–Zn and In–Ga–Zn oxides read 0.45 to 0.75, and no oxide of Hf or Zr could be checked. Other temperatures are nearly unchecked, and the cold values can be much lower still, as Si₃N₄'s was at 100 K.", "cautions": ["Some of these results are doubtful; see the notes after them."], "at_300_k_w_per_m_k": 0.839, "along_x_y_and_z_at_300_k_w_per_m_k": [0.839, 0.836, 0.843], "by_temperature_w_per_m_k": {"100 K": 0.424, "150 K": 0.578, "200 K": 0.694, "250 K": 0.778, "300 K": 0.839, "400 K": 0.916, "500 K": 0.96, "600 K": 0.986}, "notes_on_the_results": {"cautions": ["In this cell, some interpolated modes away from Γ are imaginary, and are left out."]}}, "dielectric_response": {"method": "Perturbation theory in r²SCAN+rVV10 by our DFT code, on a shifted 2×2×2 mesh, with the ions' part from the harmonic modes at Γ. One soft mode can dominate that part in a cell.", "known_error": "These weren't themselves checked against measurements. In 356 oxide cells both constants were a median 2% above those of a method in VASP, whose static constant erred by about 25% against measured oxides. That one was 1.6 to 1.8 times too high for five of nine films with much La or Zr, and only 0.4 to 0.6 of the four highest measured constants, those of Nb₂O₅, SrTa₂O₆, LaLuO₃ and a bismuth borate.", "electronic_dielectric_constant": 4.41, "static_dielectric_constant": 18.1, "mean_born_charges_e": {"Hf": 5.21, "Nb": 5.5, "O": -2.46, "Y": 3.9}}, "run_times": ["r²SCAN+rVV10 relaxation, perturbation theory with a field and Allen–Feldman sums in our DFT code (101 atoms): 692 s on 16 vCPUs (AMD EPYC)."]}